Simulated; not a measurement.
{"film": "amorphous In–Ga–Zn oxide (In:Ga:Zn = 1:1:4)", "defect": "an oxygen vacancy", "method": "Plane-wave PAW DFT in VASP 6.6.1, with the potentials In_d, Ga_d_GW, Zn, O and H, at 450 eV, in a periodic amorphous cell of about 72 metal atoms, made self-consistent at the one k-point (¼, ¼, ¼). Each run begins with a rough one in PBEsol, which in a charged cell gives a BRMIX warning, as it starts from neutral atoms. Every run is a single point at a structure that r²SCAN relaxed in our DFT code, in a cell that a learned potential had quenched. A defect's structure is a minimum from a search about one site. It needn't be the lowest there, nor its charge the stable one. The cell has one defect for about 100 O, and a uniform background cancels any charge. Its O are matched to the perfect film's by the least movement, which also names any vacant site, and a distance from the defect is from the nearest of that site and its H. r²SCAN and LAK are meta-GGAs, and HSE06 is a screened hybrid. A quadrupole coupling, as NMR sees it, is C_Q = eQV_zz/h, where V_zz is the largest principal value in size of the electric field gradient at the nucleus, with the atoms at rest and no spin. η is that tensor's asymmetry, from 0 to 1, and near 1 the sign of C_Q means little. Q is 2.85783 for ²H, −25.58 for ¹⁷O, 772 for ¹¹⁵In, 107 for ⁷¹Ga and 122 for ⁶⁷Zn, in mb (Pyykkö, Mol. Phys. 116, 1328, 2018), the last good to 8%. The cores are frozen, so their polarisation is left out. The atoms described are any H, any hydroxyl's O, the nearest metal to any H on metal and, where electrons are trapped, the nearby metal or pair of metals whose spheres gain most s electrons in r²SCAN. Beside an H, those must also match the metals that hold the electrons in our DFT code. If that leaves no O or no metal, the most changed one is added, which is that within 4 Å whose 1s level the defect moves most, up or down. In, Ga and Zn count as bonded to O within 2.65, 2.35 and 2.5 Å, and to H within 2.45, 2.2 and 2.25, and H to O within 1.3.", "film's_making": "The film is modelled by 6 cubic, periodic and stoichiometric cells of 156 atoms, with no surface and no hydrogen of their own. A learned potential cooled each from a melt, at 10 K/ps from 1,900 to 700 K, at no pressure. 2 more of this film's cells were dropped for beginning to crystallise. r²SCAN relaxed the cells to zero pressure, though a cube keeps a shear stress of about 1 GPa, and aged them: it put a vacancy (neutral, and +2) or a proton at each O, or a hydride beside each metal atom, relaxed, undid that and relaxed again, and kept any form that was over 0.04 eV lower with no O–O or metal–metal bond. A wider search can still find lower ones. A sputtered or ALD film isn't made so, and its structure may differ.", "known_errors": "Against PySCF's r²SCAN with all electrons in 11 small molecules, the gradients at In, Ga and Zn were on average 10 to 12% too small with the usual potentials, and 2 to 4% with semicore ones, which free the next s and p shells. With either they were about 4% too small at O, and 3% too large at H. In four cells of amorphous InGaZnO₄, semicore potentials raised In's by 10%, Ga's by 9% and Zn's by 4%. No value here is corrected for that. In five defects' cells with the usual potentials, a cutoff of 600 eV or four k-points moved an element's in r²SCAN by under 1% on average. No larger cell was tried, and no second code has repeated a film.", "lab_check": "Against seven measured couplings of Zn, Ga and O in crystalline oxides and hydroxides, r²SCAN's median miss was 20%, which misses our bar of 15%, LAK's 20% and HSE06's 18%. r²SCAN's were 20 to 26% too small at three Ga, 43% at the one Zn, and up to 17% too large at three O. With semicore potentials, which we tried afterwards, its median miss was 18%. We found none at In or H, or in a film.", "series": "Quadrupole couplings: oxygen vacancies in amorphous In–Ga–Zn oxide (In:Ga:Zn = 1:1:4)", "cell": {"name": "cell 2, site 110", "atoms_with_no_defect": "In12 Ga12 Zn48 O84", "side_Å": 12.43, "film's_density_g/cm³": 5.7}, "charge": "+2", "metals_about_the_vacant_site_in_the_perfect_film": "InGaZn2", "atoms_within_4_Å_of_the_defect_or_described_below,_by_their_numbers_in_this_cell,_xyz_in_Å": "the vacant site: 0.00 0.00 0.00; O 104: 1.00 0.68 -0.82; Zn 67: -0.28 -0.83 -1.50; Zn 55: 1.96 -0.17 0.80; Ga 19: -0.17 2.18 -0.64; O 136: -1.36 -1.81 -0.27; O 96: -0.72 0.42 2.13; In 2: -0.84 -1.69 1.89; O 152: -2.00 1.97 -0.35; O 110: 1.30 -1.64 1.92; O 105: -1.52 0.25 -2.73; Zn 46: 0.42 1.91 2.46; O 150: 0.27 3.14 0.81; O 84: 2.89 -1.68 -0.27; O 95: 2.34 1.25 2.13; O 133: 0.68 -1.99 -2.70; Ga 21: 2.34 1.30 -2.14; Ga 22: -2.84 1.08 -1.70; O 130: -0.26 2.78 -2.37; Ga 13: -3.18 -1.79 -0.61; O 132: -3.80 -0.09 -0.73; Zn 44: 2.04 -2.87 -1.64", "about_this_form": ["The perfect film here is a lower form of the cell, to which the search for this defect led."], "nuclei": [{"nucleus": "¹⁷O of atom 104", "is": "the most changed O within 4 Å", "neighbours_(and_how_many_O_each_metal_has)": "Ga at 1.92 Å (4 O), Ga at 1.98 Å (4 O), Zn at 2.06 Å (4 O), Zn at 2.09 Å (4 O)", "from_the_defect_Å": 1.46, "in_the_perfect_film": "Ga at 1.83 Å (4 O), Zn at 2.00 Å (4 O), Ga at 2.07 Å (5 O), Zn at 2.07 Å (5 O)", "moved_from_there_Å": 1.39, "in_the_perfect_film_in_r²SCAN": {"C_Q_MHz": -2.25, "η": 0.57}, "C_Q_MHz": {"r²SCAN": 2.14, "LAK": 2.08, "HSE06": 2.24}, "η": {"r²SCAN": 0.7, "LAK": 0.74, "HSE06": 0.66}}, {"nucleus": "⁶⁷Zn of atom 55", "is": "the most changed metal within 4 Å", "neighbours": "O at 1.96, 1.98, 2.06 and 2.06 Å; nearest metal Zn at 3.08 Å", "from_the_defect_Å": 2.13, "in_the_perfect_film": "O at 2.03, 2.07, 2.07, 2.10 and 2.11 Å; nearest metal Zn at 2.97 Å", "moved_from_there_Å": 0.06, "in_the_perfect_film_in_r²SCAN": {"C_Q_MHz": -15.0, "η": 0.98}, "C_Q_MHz": {"r²SCAN": 26.0, "LAK": 26.5, "HSE06": 26.3}, "η": {"r²SCAN": 0.21, "LAK": 0.21, "HSE06": 0.24}}], "other_atoms_within_4_Å": {"columns": "the atom (and its neighbours), its distance from the defect in Å, C_Q in MHz in the perfect film in r²SCAN, the same here in r²SCAN, LAK and HSE06, and η here in r²SCAN", "rows": ["Zn 67 (4 O) 1.74 -18.0 17.5 17.6 17.9 0.89", "Ga 19 (4 O, was 5 O) 2.28 10.1 -20.8 -20.8 -21.7 0.92", "O 136 (InGaZn, was In2GaZn) 2.28 -3.08 3.64 -3.39 3.83 0.93", "O 96 (In2Zn) 2.29 3.21 4.62 4.23 4.85 0.54", "In 2 (6 O) 2.67 -238 243 243 256 0.35", "O 152 (Ga3) 2.83 5.39 5.70 5.31 5.92 0.38", "O 110 (In3Zn) 2.84 1.99 2.20 2.06 2.35 0.64", "O 105 (Ga2Zn2) 3.13 -1.96 -1.98 -1.88 -2.08 0.39", "Zn 46 (4 O) 3.14 16.7 -20.1 -20.6 -21.0 0.63", "O 150 (Ga2Zn) 3.25 5.04 5.41 5.02 5.61 0.54", "O 84 (InZn3) 3.35 2.09 -2.21 -2.22 -2.20 0.73", "O 95 (Zn4) 3.40 -1.16 -2.48 -2.29 -2.55 0.77", "O 133 (Zn4) 3.42 2.04 2.53 2.39 2.60 0.65", "Ga 21 (4 O) 3.42 13.5 -18.2 -18.2 -19.2 1.00", "Ga 22 (4 O) 3.48 9.1 -8.5 -8.5 -8.8 0.88", "O 130 (Ga2Zn) 3.66 5.78 5.34 5.12 5.45 0.48", "Ga 13 (4 O) 3.70 14.4 16.8 16.8 17.4 0.40", "O 132 (Ga2Zn) 3.87 5.56 5.66 5.27 5.84 0.39", "Zn 44 (4 O) 3.89 20.6 23.7 24.3 24.1 0.33"]}, "run_times": ["r²SCAN ground state, with core levels and field gradients, in VASP, 2 runs (155 to 156 atoms): 490 to 546 s each on 16 vCPUs (AMD EPYC).", "LAK ground state, with core levels and field gradients, in VASP (155 atoms): 668 s on 16 vCPUs (Intel Xeon).", "HSE06 ground state, with core levels and field gradients, in VASP (155 atoms): 3,859 s on 16 vCPUs (AMD EPYC)."]}